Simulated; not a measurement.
{"formula": "MgZn2TeO6", "space_group": "C2/c", "property": "relaxed structure and formation energy", "method": {"name": "r²SCAN", "program": "dft", "known_error": "On oxides and halides in our tests, it missed measured formation enthalpies by 0.07 eV per atom and volumes by 1% on average. Its competing phases and elements may have used any of our builds. Put on one zero, their energies agreed within 0.13 meV per atom in nine of ten, but about one magnetic run in fifty ended in another state."}, "notes": ["A learned potential took the relaxation's first steps, and DFT finished it. No distortion of lower symmetry was looked for, except any that an order of spins or orbitals brings, so the crystal may be unstable against one.", "The values with spin–orbit coupling rest on a further run, with no atom moved. All the others leave it out.", "The hull is built from a list of measured and predicted phases of these elements, in the same method. Most of those were relaxed by a learned potential and then loosely by DFT, which in a few left the potential's cell as it was.", "A label such as O1 counts that element's sites, in the structure's order.", "The formation energy is relative to hcp Mg, hcp Zn, trigonal Te and O₂ molecules.", "The gap of an oxide of Zn, Cd, In or tetravalent Sn in r²SCAN is often half the real one."], "structure": {"cell": {"a": 10.676, "b": 8.865, "c": 5.637, "beta": 110.11}, "sites": [["Mg", "4e", 0, 0.0944, 0.25], ["Zn", "8f", 0.2052, 0.4227, 0.1463], ["Te", "4e", 0, 0.7435, 0.25], ["O", "8f", 0.0877, 0.2493, 0.1061], ["O", "8f", 0.1054, 0.089, 0.6781], ["O", "8f", 0.1362, 0.4029, 0.7661]], "relaxed_in": "r²SCAN", "before_relaxation": {"source": "a calculated one from the Alexandria database", "space_group": "C2/c", "cell": {"a": 10.778, "b": 8.948, "c": 5.83, "beta": 109.82}, "sites": [["Mg", "4e", 0, 0.095, 0.25], ["Zn", "8f", 0.2028, 0.4231, 0.1434], ["Te", "4e", 0, 0.7442, 0.25], ["O", "8f", 0.082, 0.2509, 0.1], ["O", "8f", 0.1069, 0.0871, 0.6839], ["O", "8f", 0.1388, 0.4023, 0.7735]]}}, "values": {"formation_energy_eV_per_atom": -1.682, "energy_above_hull_meV_per_atom": 89, "cohesive_energy_eV_per_atom": 4.08, "band_gap_eV": 2.42, "gap_is_direct": false, "least_direct_gap_eV": 2.61, "density_g_per_cm3": 5.02, "volume_Å3_per_atom": 12.53, "magnetic_order": "none", "formation_energy_with_spin_orbit_eV_per_atom": -1.674, "band_gap_with_spin_orbit_eV": 2.42, "least_direct_gap_with_spin_orbit_eV": 2.61, "dimensions_of_bonding": 3, "is_polar": false, "nearest_neighbours_Å": {"Te–O": 1.9, "Zn–O": 1.92, "Mg–O": 1.99}, "neighbours": {"Mg": "6 O (2 at 1.99, 2 at 2.09 and 2 at 2.29 Å) [MgO₆ octahedron, uneven bonds, angles 73 to 108°]", "Zn": "4 O at 1.92 to 2.02 Å [ZnO₄, with angles of 80 to 123°]", "Te": "6 O (2 at 1.90, 2 at 1.93 and 2 at 1.99 Å) [TeO₆ octahedron, angles 82 to 99°]", "O1": "1 Te at 1.90 Å, 1 Zn at 1.95 Å and 1 Mg at 1.99 Å", "O2": "1 Zn at 1.92 Å, 1 Te at 1.99 Å and 2 Mg at 2.09 and 2.29 Å", "O3": "1 Te at 1.93 Å and 2 Zn at 1.93 and 2.02 Å"}, "shortest_distances_of_other_pairs_Å": {"Zn–Zn": 3.13, "Mg–Mg": 3.28, "Mg–Zn": 3.36}, "lowest_mixture_of_other_formulas": [{"formula": "Zn3TeO6", "space_group": "C2/c", "share_of_atoms": 0.667, "formation_energy_eV_per_atom": -1.472, "structure_is_by_analogy": true}, {"formula": "Mg3TeO6", "space_group": "R-3", "share_of_atoms": 0.333, "formation_energy_eV_per_atom": -2.336, "structure_is_from": "the Materials Project"}], "energy_above_that_mixture_meV_per_atom": 79}, "notes_on_the_results": {"notes": ["Through its 6 O, Mg shares edges with 2 Mg and 3 Te, and corners with 6 Zn. Through its 4 O, Zn shares an edge with 1 Te, and corners with 3 Mg, 2 Zn (Zn–O–Zn 105°) and 2 Te. Through its 6 O, Te shares edges with 3 Mg and 2 Zn, and corners with 4 Zn.", "The crystal lies 89 meV per atom above another structure of this formula, one built by analogy with a form of Zn₂CoTeO₆, in space group C2/c too but with its atoms arranged differently. That structure has a formation energy of −1.771 eV per atom and 11.4 Å³ per atom, and is listed with 20 atoms in its primitive cell. On its own mesh of k-points, that structure's gap is 2.7 eV in r²SCAN.", "No moments survive from a start with parallel spins.", "The band gap is indirect, from the zone-boundary point k = (1, 0, 0) to Γ. The least direct gap lies at Γ. Here k is in the reciprocal axes of the conventional cell."]}, "run_times": {"relaxation_and_ground_state": ["The learned potential PET-MAD, first guess at the structure, which DFT may not use (20 atoms): 10 s on 4 vCPUs (Intel Xeon).", "r²SCAN single point, 2 runs (20 atoms): 8 s (30 k-points) and 14 s (36 k-points, spin-polarised) on 4 vCPUs (AMD EPYC).", "r²SCAN single point (20 atoms, 168 k-points): 10 s on 16 vCPUs (AMD EPYC).", "r²SCAN relaxation (20 atoms, 36 k-points, 6 steps): 10 s on 16 vCPUs (AMD EPYC).", "r²SCAN single point with band energies (20 atoms, 36 k-points, bands at 88 k-points): 10 s on 16 vCPUs (AMD EPYC).", "r²SCAN single point with band energies (20 atoms, 36 k-points, bands at 10 k-points): 12 s on 4 vCPUs (AMD EPYC).", "r²SCAN+SOC single point with band energies (20 atoms, 30 k-points, bands at 12 k-points): 12 s on 16 vCPUs (AMD EPYC).", "Together these used 14 vCPU-minutes."]}}